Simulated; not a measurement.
{"formula": "Y2Ni4IrGa3", "space_group": "P-4m2", "property": "Bader charges", "method": {"name": "r²SCAN, with Bader's analysis of the density", "program": "our DFT code", "known_error": "In our tests on over 100 crystals, our DFT code's and VASP's mean charges of an element differed by 0.01 e in the median, and by about 0.3 e at most, in perchlorates, where our DFT code's match a calculation with all the electrons."}, "notes": ["Sites are numbered by element in the order of the structure's list, and are given only where an element's atoms differ by 0.05 e or more.", "A Bader charge is not an oxidation state: in a salt it's usually smaller, and in an alloy it also counts how the atoms share the space.", "Our own script averages the atoms' charges, and gives any maximum of the density on a bond between two like atoms of a non-metal or metalloid to those atoms.", "Electrons between the atoms, as in an electride, count as an atom's unless the density has a maximum there.", "The values leave out spin–orbit coupling."], "caution": "The crystal's structure or ground state is in some doubt; see the notes after the results.", "values": {"mean_charges_e": {"Y": 1.76, "Ni": -0.55, "Ir": -1.07, "Ga": -0.08}, "charges_of_unlike_sites_e": {"Ni1": -0.47, "Ni2": -0.47, "Ni3": -0.63, "Ga1": 0.26, "Ga2": -0.25}, "mean_basin_volumes_Å3": {"Y": 14.9, "Ni": 15.2, "Ir": 21.4, "Ga": 15.5}}, "structure": {"cell": {"a": 3.912, "c": 10.349}, "sites": [["Y", "2g", 0, 0.5, 0.2535], ["Ni", "1a", 0, 0, 0], ["Ni", "1b", 0.5, 0.5, 0], ["Ni", "2g", 0, 0.5, 0.6425], ["Ir", "1c", 0.5, 0.5, 0.5], ["Ga", "1d", 0, 0, 0.5], ["Ga", "2g", 0, 0.5, 0.8711]], "relaxed_in": "r²SCAN", "starting_structure": "a calculated one from the Alexandria database"}, "ground_state": {"method": "r²SCAN", "program": "our DFT code", "energy_above_hull_meV_per_atom": 92, "magnetic_order": "ferromagnetic", "kind_of_order_is_decided_in_this_method": false}, "notes_on_the_results": {"notes": ["The remaining notes are on the crystal's structure and ground state.", "The magnetic order is undecided, since the lowest states are too close to rank with confidence. DFT often gives a metal weak moments that the real one lacks, so this one's may not be real."]}, "run_times": {"this_property": ["Our DFT code, r²SCAN single point with Bader charges (10 atoms, 648 k-points, spin-polarised): 79 s on 16 vCPUs (Intel Xeon)."]}}